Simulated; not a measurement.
{"formula": "LiAg2NbSe4", "space_group": "P-42m", "property": "band gap", "method": {"name": "HSE06, without phonons or spin–orbit coupling, but for the values that name the coupling", "program": "dft", "known_error": "In our tests on nine compounds of Cu with an early transition metal, HSE06 was usually too wide, by 0.3 eV on average, and in two such oxides of Ag it was within 0.25."}, "structure": {"cell": {"a": 6.055, "c": 6.255}, "sites": [["Li", "1a", 0, 0, 0], ["Ag", "2f", 0.5, 0, 0.5], ["Nb", "1c", 0, 0, 0.5], ["Se", "4n", 0.2272, 0.2272, 0.2608]], "relaxed_in": "r²SCAN+rVV10", "starting_structure": "a calculated one, made by putting other elements into a structure from the Materials Project or the Crystallography Open Database and relaxing it with the learned potential PET-OMat"}, "values": {"band_gap_eV": 1.9, "gap_type": "indirect", "valence_top_at": "M", "conduction_bottom_at": "X", "least_direct_gap_eV": 2.07, "least_direct_gap_at": "M", "band_gap_with_spin_orbit_eV": 1.9}, "ground_state": {"method": "r²SCAN+rVV10", "program": "dft", "energy_above_hull_meV_per_atom": 35, "band_gap_eV": 1.33, "magnetic_order": "none"}, "notes_on_the_results": {"notes": ["Spin–orbit coupling doesn't change the gap in r²SCAN on this structure, and so is taken not to change HSE06's."]}, "run_times": {"this_property": ["HSE06 single point with band energies (8 atoms, 5×5×5 k-mesh, bands at 4 k-points): 51 s on 16 vCPUs (Intel Xeon).", "r²SCAN single point, 2 runs (8 atoms): 7 s (36 k-points) and 21 s (180 k-points) on 4 vCPUs (Intel Xeon).", "r²SCAN single point with band energies, 3 runs (8 atoms, 36 k-points): from 11 s (bands at 21 k-points) to 21 s (bands at 55 k-points) on 4 vCPUs (Intel Xeon), summing to 47 s.", "r²SCAN+SOC single point with band energies (8 atoms, 36 k-points, with a search for the band edges over many further k-points): 26 s on 16 vCPUs (Intel Xeon).", "Together these used 26 vCPU-minutes.", "Of these, the runs added for a study of the band edges with spin–orbit coupling (methods run: r²SCAN, r²SCAN+SOC) used 12 vCPU-minutes.", "A calculation may also rest on runs that weren't added for it."]}}